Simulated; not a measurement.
{"material": "amorphous As₄₅Sb₁₃Te₄₂", "family": "chalcogenide glasses", "design": {"Ge": 0, "As": 45, "Sb": 13, "Si": 0, "Ga": 0, "chalcogens": {"Te": 100}}, "nominal_atomic_percent": {"As": 45, "Sb": 13, "Te": 42.0}, "method": "One small cell of this glass, which a learned potential quenched from the melt. r²SCAN-D3 in the DFT code relaxed the atoms without spin, in a cell whose volume the potential had set, and HSE06 was run on the result. A gap lies between a cell's highest filled and lowest empty levels at Γ. The gap without tail states leaves about four orbitals per hundred atoms out of each band. The formation energy is from the elements' crystals, with no correction. The quench is many orders of magnitude faster than any real melt's, and the glass has no hydrogen or pores, so a deposited film may be denser or lighter. This composition may crystallise or unmix when it is really melted. In tests r²SCAN-D3 lowered the potential's resting cells by 20 to 75 meV/atom, so the potential's structures are approximate. No glass with Sb and without Ge was compared with measurements. In such selenides this potential has given Sb four Se at 2.72 Å, where measured Ge–Ga–Sb–Se glasses have three at 2.58 Å, so this network may be its artefact.", "check_against_measurements": "None of these values has been checked against measurements.", "atoms_in_the_cell": {"As": 36, "Sb": 10, "Te": 34}, "shows_crystalline_order": false, "formation_energy_ev_per_atom": 0.093, "r2scan_gap_ev": 0.536, "r2scan_gap_without_tail_states_ev": 0.984, "hse06_gap_ev": 0.816, "hse06_gap_without_tail_states_ev": 1.281, "relaxation": {"converged": true, "steps": 22, "energy_change_ev": -3.693, "largest_force_left_ev_per_angstrom": 0.051}, "structure_from_the_learned_potential": {"cubic_cell_side_angstrom": 13.585, "positions_angstrom": {"As": [[11.695, 1.969, 4.253], [7.115, 5.669, 12.075], [9.739, 2.743, 5.622], [3.06, 4.294, 11.459], [8.836, 2.022, 9.937], [8.095, 11.464, 9.995], [11.716, 9.715, 13.432], [5.317, 6.759, 1.564], [8.185, 9.202, 11.017], [7.699, 3.564, 13.259], [1.897, 1.493, 9.455], [6.469, 11.101, 3.26], [3.589, 1.847, 11.262], [10.869, 1.43, 8.612], [7.074, 8.887, 4.268], [10.743, 9.084, 2.811], [2.053, 1.503, 13.158], [5.414, 2.962, 0.408], [5.576, 4.353, 2.464], [10.47, 11.942, 0.24], [9.489, 0.522, 6.735], [6.399, 9.746, 6.642], [6.261, 7.332, 7.7], [5.777, 8.72, 10.525], [4.916, 9.676, 12.679], [4.752, 7.806, 3.765], [2.981, 9.72, 8.594], [9.727, 8.854, 5.021], [12.479, 10.434, 11.171], [11.203, 3.61, 7.453], [8.478, 4.26, 8.964], [6.155, 0.766, 1.468], [5.234, 10.692, 9.111], [1.186, 3.951, 13.149], [1.824, 13.025, 6.15], [11.77, 8.472, 9.843]], "Sb": [[9.172, 7.951, 8.738], [13.174, 9.815, 3.791], [8.831, 10.558, 7.496], [13.163, 6.484, 11.139], [4.869, 2.254, 4.337], [10.617, 2.053, 0.473], [0.48, 10.375, 1.05], [13.571, 0.472, 11.748], [4.41, 12.182, 11.657], [8.262, 4.438, 2.189]], "Te": [[11.715, 12.466, 5.496], [4.259, 4.476, 5.971], [3.655, 0.641, 7.619], [1.707, 4.131, 9.2], [0.643, 7.2, 3.966], [6.007, 4.538, 9.956], [9.584, 5.566, 10.995], [9.794, 11.577, 2.837], [1.651, 7.757, 0.853], [13.474, 6.557, 6.617], [6.125, 12.415, 5.519], [11.696, 6.797, 13.528], [11.799, 3.837, 2.319], [13.339, 12.625, 7.763], [6.927, 5.626, 5.685], [7.87, 7.349, 1.402], [2.666, 10.526, 6.1], [1.835, 11.796, 10.451], [7.291, 10.425, 0.106], [3.24, 12.779, 0.681], [2.289, 4.538, 1.91], [3.63, 7.263, 7.464], [2.281, 2.09, 3.264], [10.617, 12.269, 10.675], [13.023, 9.101, 7.611], [11.983, 2.875, 11.641], [7.2, 0.96, 8.179], [1.931, 8.02, 11.651], [7.19, 13.287, 12.839], [12.552, 13.451, 0.965], [9.898, 6.331, 5.531], [13.366, 2.97, 6.038], [4.038, 10.115, 2.728], [8.376, 1.373, 2.829]]}}, "structure_relaxed_by_dft": {"cubic_cell_side_angstrom": 13.585, "positions_angstrom": {"As": [[12.116, 1.931, 4.476], [7.093, 5.562, 12.087], [10.182, 3.046, 5.61], [3.205, 4.356, 11.66], [8.963, 2.052, 9.962], [8.136, 11.627, 9.989], [11.57, 9.546, 13.442], [5.194, 6.739, 1.586], [8.28, 9.277, 10.858], [7.842, 3.461, 13.149], [2.092, 1.474, 9.705], [6.14, 11.43, 3.185], [3.77, 1.89, 11.498], [10.808, 1.295, 8.479], [7.074, 9.024, 3.549], [10.422, 9.087, 2.901], [2.148, 1.272, 13.284], [5.555, 3.115, 0.445], [5.823, 4.539, 2.477], [10.735, 11.893, 0.211], [9.284, 0.916, 6.525], [6.268, 9.667, 6.862], [6.264, 7.256, 7.724], [5.906, 8.65, 10.576], [5.116, 9.86, 12.629], [4.901, 7.802, 3.854], [2.912, 9.469, 8.525], [9.161, 8.763, 4.975], [12.302, 10.171, 11.063], [11.514, 3.551, 7.68], [8.546, 4.245, 8.926], [6.123, 1.01, 1.642], [5.184, 10.405, 8.951], [1.226, 3.873, 13.067], [2.065, 12.916, 6.201], [11.757, 8.226, 9.632]], "Sb": [[9.284, 8.244, 8.615], [12.895, 9.529, 3.931], [8.667, 10.863, 7.452], [13.127, 5.601, 11.769], [4.801, 2.196, 4.175], [10.794, 1.813, 0.393], [0.241, 10.132, 1.168], [0.302, 0.237, 11.598], [4.421, 12.252, 11.622], [8.516, 4.479, 2.029]], "Te": [[12.105, 12.889, 5.259], [3.885, 4.275, 5.882], [3.792, 0.339, 7.91], [1.825, 4.084, 9.408], [0.265, 6.889, 4.005], [6.105, 4.395, 9.892], [9.393, 5.997, 10.968], [9.848, 11.65, 2.732], [1.766, 7.749, 0.935], [13.402, 6.518, 6.734], [5.533, 13.096, 5.357], [11.585, 6.149, 0.504], [12.089, 3.841, 1.981], [13.472, 12.89, 7.65], [6.513, 5.579, 5.59], [7.647, 7.779, 1.216], [2.73, 10.363, 6.065], [1.742, 11.448, 11.003], [7.275, 10.963, 0.128], [3.546, 12.83, 0.677], [2.237, 4.447, 1.901], [3.615, 7.041, 7.722], [2.043, 1.952, 3.263], [10.695, 12.154, 10.464], [12.908, 9.272, 7.479], [11.565, 2.741, 11.479], [7.186, 1.893, 7.778], [1.627, 7.718, 11.769], [7.35, 0.092, 13.037], [12.891, 13.36, 0.922], [9.527, 6.209, 5.019], [0.148, 3.0, 6.246], [3.967, 10.086, 2.659], [8.273, 1.885, 3.173]]}}, "run_times": ["a learned potential's quench at 0.5 K/ps in LAMMPS, 4 melts to a run, 4 runs (400 atoms): 6,628 to 7,552 s each on 4 vCPUs (AMD EPYC).", "a learned potential's quench of 6 small cells in LAMMPS (80 atoms): 224 s on 4 vCPUs (AMD EPYC).", "r²SCAN-D3 relaxation, 6 runs (80 to 82 atoms): 207 to 632 s each on 16 vCPUs (AMD EPYC).", "r²SCAN-D3 single point, 6 runs (80 to 82 atoms): 12 to 27 s each on 16 vCPUs (AMD EPYC, Intel Xeon).", "HSE06 single point, 6 runs (80 to 82 atoms): 26 to 45 s each on 16 vCPUs (AMD EPYC)."]}